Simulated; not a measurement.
{"material": "amorphous Ga₀.₆Ti₀.₄O₁.₄₆N₀.₁₆ on 4H-SiC", "family": "amorphous insulators on GaN and silicon carbide", "design": {"channel": "4H-SiC", "host": "Ga", "guest": "Ti", "share": 0.4, "nitrogen": 0.1}, "what": "one periodic stack of amorphous Ga₀.₆Ti₀.₄O₁.₄₆N₀.₁₆ and 4H-SiC(0001), with two interfaces", "formula": "Ga24Ti16C120H24N8O68Si120", "method": "Quenched from the melt with the learned potential PET-MAD, and partly relaxed in r²SCAN with the channel's inner planes held. The barriers use this stack's line-up, HSE06 edges for the channel, and dielectric-dependent PBE0 edges for the vibrating glass. The channel is two mirrored halves, whose backs are capped with hydrogen and face each other across a gap.", "check_against_measurements": {"summary": "Barriers for holes were compared with 18 photoemission values from three groups, mostly of simple oxides on GaN. A change of insulator within one group's values was 0.63 eV off, against 1.03 eV for predicting no change, but among the metal oxides alone it was hardly better than predicting no change. Barriers for electrons failed the same check (1.6 eV off, no better than no change), and oxynitrides, the interface's own dipole and the other properties are unchecked.", "properties": {"barrier for holes": {"bar": "missed, with an error in a change of 0.63 eV, where 0.5 was allowed and predicting no change gives 1.03", "least_change_taken_as_resolved": "0.65 eV"}}, "failed": {"barrier for electrons": "an error in a change of 1.63 eV, against a bar of 0.50 and 1.60 for predicting no change"}}, "known_limit": "Against 12 measured cases on GaN and SiC, ten of this method's conduction edges were within about 0.8 eV, as often high as low. MgO's was about 3 eV too low, and that of an oxide of Al and Ti 1.5 eV too high. So a change in the barrier for electrons between insulators was no better than predicting none.", "caveats": ["By our own rule, a cell is partly crystallised if its cations' strongest Bragg peak is over half a perfect crystal's. Glassy ones have 0.15 to 0.4 of it, and some lie between.", "The hybrid's gaps of these glasses can miss those of real films by about 2 eV either way. Silica's is 9.9 eV against a measured 8.9 (Afanas'ev and Stesmans, 2000), and MgO's barriers on GaN are 2.3 eV for holes and 0.1 for electrons, against a measured 1.2 and 2.8 (Supardan and colleagues, 2019)."], "quench_ps": 13.8, "partly_crystallised": false, "strongest_bragg_peak_of_the_cations": 0.325, "barriers_ev": {"electrons": 0.331, "holes": 1.374}, "r2scan_gap_at_one_k_point_ev": 1.802, "largest_force_left_ev_angstrom": 0.046, "structure_from_learned_potential": {"lattice_angstrom": [[9.228, 5.328, 0.0], [-9.228, 5.328, 0.0], [0.0, 0.0, 45.345]], "sites_fractional": [["Si", 0.0001, 0.5077, 0.6049], ["Si", 0.1691, 0.8406, 0.6035], ["Si", 0.0014, 0.0051, 0.6039], ["Si", 0.169, 0.3396, 0.6049], ["Si", 0.3315, 0.6726, 0.6053], ["Si", 0.3354, 0.1711, 0.6035], ["Si", 0.4997, 0.5064, 0.6037], ["Si", 0.6686, 0.8401, 0.605], ["Si", 0.5048, 0.004, 0.6037], ["Si", 0.6656, 0.3395, 0.6047], ["Si", 0.8329, 0.6728, 0.6042], ["Si", 0.8362, 0.1726, 0.6044], ["C", 0.1666, 0.6726, 0.5901], ["C", 0.337, 0.0051, 0.5904], ["C", 0.1681, 0.1714, 0.5908], ["C", 0.3328, 0.5054, 0.5909], ["C", 0.5011, 0.8359, 0.5907], ["C", 0.4996, 0.338, 0.5902], ["C", 0.6667, 0.6724, 0.5905], ["C", 0.8354, 0.005, 0.5904], ["C", 0.6697, 0.1736, 0.5908], ["C", 0.8322, 0.5045, 0.591], ["C", 0.0008, 0.8382, 0.5905], ["C", 0.0023, 0.3395, 0.5913], ["Si", 0.1666, 0.6676, 0.5488], ["Si", 0.334, 0.0006, 0.5487], ["Si", 0.1668, 0.1675, 0.5489], ["Si", 0.333, 0.5009, 0.5491], ["Si", 0.5, 0.8332, 0.549], ["Si", 0.4999, 0.334, 0.5487], ["Si", 0.6665, 0.6678, 0.5489], ["Si", 0.8335, 0.0006, 0.5488], ["Si", 0.6674, 0.1681, 0.549], ["Si", 0.833, 0.5006, 0.5491], ["Si", 0.9999, 0.8338, 0.5488], ["Si", 0.0005, 0.3344, 0.5493], ["C", 0.1667, 0.5, 0.5351], ["C", 0.3333, 0.8333, 0.5351], ["C", 0.1667, 1.0, 0.5351], ["C", 0.3333, 0.3333, 0.5351], ["C", 0.5, 0.6667, 0.5351], ["C", 0.5, 0.1667, 0.5351], ["C", 0.6667, 0.5, 0.5351], ["C", 0.8333, 0.8333, 0.5351], ["C", 0.6667, 1.0, 0.5351], ["C", 0.8333, 0.3333, 0.5351], ["C", 0.0, 0.6667, 0.5351], ["C", 0.0, 0.1667, 0.5351], ["Si", 0.1667, 0.5, 0.4933], ["Si", 0.3333, 0.8333, 0.4933], ["Si", 0.1667, 1.0, 0.4933], ["Si", 0.3333, 0.3333, 0.4933], ["Si", 0.5, 0.6667, 0.4933], ["Si", 0.5, 0.1667, 0.4933], ["Si", 0.6667, 0.5, 0.4933], ["Si", 0.8333, 0.8333, 0.4933], ["Si", 0.6667, 1.0, 0.4933], ["Si", 0.8333, 0.3333, 0.4933], ["Si", 0.0, 0.6667, 0.4933], ["Si", 0.0, 0.1667, 0.4933], ["C", 0.1667, 0.6667, 0.4794], ["C", 0.3333, 0.0, 0.4794], ["C", 0.1667, 0.1667, 0.4794], ["C", 0.3333, 0.5, 0.4794], ["C", 0.5, 0.8333, 0.4794], ["C", 0.5, 0.3333, 0.4794], ["C", 0.6667, 0.6667, 0.4794], ["C", 0.8333, 0.0, 0.4794], ["C", 0.6667, 0.1667, 0.4794], ["C", 0.8333, 0.5, 0.4794], ["C", 0.0, 0.8333, 0.4794], ["C", 0.0, 0.3333, 0.4794], ["Si", 0.1667, 0.6667, 0.4378], ["Si", 0.3333, 0.0, 0.4378], ["Si", 0.1667, 0.1667, 0.4378], ["Si", 0.3333, 0.5, 0.4378], ["Si", 0.5, 0.8333, 0.4378], ["Si", 0.5, 0.3333, 0.4378], ["Si", 0.6667, 0.6667, 0.4378], ["Si", 0.8333, 0.0, 0.4378], ["Si", 0.6667, 0.1667, 0.4378], ["Si", 0.8333, 0.5, 0.4378], ["Si", 0.0, 0.8333, 0.4378], ["Si", 0.0, 0.3333, 0.4378], ["C", 1.0, 0.5, 0.424], ["C", 0.1667, 0.8333, 0.424], ["C", 0.0, 0.0, 0.424], ["C", 0.1667, 0.3333, 0.424], ["C", 0.3333, 0.6667, 0.424], ["C", 0.3333, 0.1667, 0.424], ["C", 0.5, 0.5, 0.424], ["C", 0.6667, 0.8333, 0.424], ["C", 0.5, 1.0, 0.424], ["C", 0.6667, 0.3333, 0.424], ["C", 0.8333, 0.6667, 0.424], ["C", 0.8333, 0.1667, 0.424], ["Si", 1.0, 0.5, 0.3822], ["Si", 0.1667, 0.8333, 0.3822], ["Si", 0.0, 0.0, 0.3822], ["Si", 0.1667, 0.3333, 0.3822], ["Si", 0.3333, 0.6667, 0.3822], ["Si", 0.3333, 0.1667, 0.3822], ["Si", 0.5, 0.5, 0.3822], ["Si", 0.6667, 0.8333, 0.3822], ["Si", 0.5, 1.0, 0.3822], ["Si", 0.6667, 0.3333, 0.3822], ["Si", 0.8333, 0.6667, 0.3822], ["Si", 0.8333, 0.1667, 0.3822], ["C", 0.1667, 0.6667, 0.3683], ["C", 0.3333, 0.0, 0.3683], ["C", 0.1667, 0.1667, 0.3683], ["C", 0.3333, 0.5, 0.3683], ["C", 0.5, 0.8333, 0.3683], ["C", 0.5, 0.3333, 0.3683], ["C", 0.6667, 0.6667, 0.3683], ["C", 0.8333, 0.0, 0.3683], ["C", 0.6667, 0.1667, 0.3683], ["C", 0.8333, 0.5, 0.3683], ["C", 0.0, 0.8333, 0.3683], ["C", 0.0, 0.3333, 0.3683], ["H", 0.1667, 0.6667, 0.3447], ["H", 0.3333, 0.0, 0.3447], ["H", 0.1667, 0.1667, 0.3447], ["H", 0.3333, 0.5, 0.3447], ["H", 0.5, 0.8333, 0.3447], ["H", 0.5, 0.3333, 0.3447], ["H", 0.6667, 0.6667, 0.3447], ["H", 0.8333, 0.0, 0.3447], ["H", 0.6667, 0.1667, 0.3447], ["H", 0.8333, 0.5, 0.3447], ["H", 0.0, 0.8333, 0.3447], ["H", 0.0, 0.3333, 0.3447], ["Si", 0.9972, 0.5026, 0.9994], ["Si", 0.1671, 0.8391, 0.0008], ["Si", 0.9992, 0.0033, 0.0001], ["Si", 0.1603, 0.3354, 0.9972], ["Si", 0.3311, 0.6677, 0.9997], ["Si", 0.3334, 0.171, 0.9995], ["Si", 0.5022, 0.5077, 0.9991], ["Si", 0.6679, 0.8382, 0.0033], ["Si", 0.499, 0.9989, 0.9998], ["Si", 0.6648, 0.3353, 0.9974], ["Si", 0.8334, 0.6714, 0.0021], ["Si", 0.8293, 0.1676, 0.9998], ["C", 0.1648, 0.6692, 0.0134], ["C", 0.3346, 0.0034, 0.0139], ["C", 0.1659, 0.1716, 0.0131], ["C", 0.331, 0.5004, 0.012], ["C", 0.4976, 0.8331, 0.0146], ["C", 0.5008, 0.3389, 0.0122], ["C", 0.6667, 0.6701, 0.015], ["C", 0.8346, 0.0053, 0.0146], ["C", 0.6636, 0.1686, 0.0129], ["C", 0.8307, 0.5013, 0.0133], ["C", 0.0009, 0.8371, 0.0144], ["C", 0.996, 0.3352, 0.013], ["Si", 0.1663, 0.667, 0.0554], ["Si", 0.3337, 0.0007, 0.0555], ["Si", 0.1666, 0.1681, 0.055], ["Si", 0.3327, 0.4995, 0.0547], ["Si", 0.4991, 0.8332, 0.056], ["Si", 0.5004, 0.3345, 0.0548], ["Si", 0.6663, 0.6667, 0.0562], ["Si", 0.8341, 0.0016, 0.056], ["Si", 0.666, 0.1673, 0.0551], ["Si", 0.8327, 0.4996, 0.0553], ["Si", 0.0006, 0.8342, 0.0559], ["Si", 0.9994, 0.3334, 0.0551], ["C", 0.1667, 0.5, 0.0693], ["C", 0.3333, 0.8333, 0.0693], ["C", 0.1667, 1.0, 0.0693], ["C", 0.3333, 0.3333, 0.0693], ["C", 0.5, 0.6667, 0.0693], ["C", 0.5, 0.1667, 0.0693], ["C", 0.6667, 0.5, 0.0693], ["C", 0.8333, 0.8333, 0.0693], ["C", 0.6667, 1.0, 0.0693], ["C", 0.8333, 0.3333, 0.0693], ["C", 0.0, 0.6667, 0.0693], ["C", 0.0, 0.1667, 0.0693], ["Si", 0.1667, 0.5, 0.1111], ["Si", 0.3333, 0.8333, 0.1111], ["Si", 0.1667, 1.0, 0.1111], ["Si", 0.3333, 0.3333, 0.1111], ["Si", 0.5, 0.6667, 0.1111], ["Si", 0.5, 0.1667, 0.1111], ["Si", 0.6667, 0.5, 0.1111], ["Si", 0.8333, 0.8333, 0.1111], ["Si", 0.6667, 1.0, 0.1111], ["Si", 0.8333, 0.3333, 0.1111], ["Si", 0.0, 0.6667, 0.1111], ["Si", 0.0, 0.1667, 0.1111], ["C", 0.1667, 0.6667, 0.125], ["C", 0.3333, 0.0, 0.125], ["C", 0.1667, 0.1667, 0.125], ["C", 0.3333, 0.5, 0.125], ["C", 0.5, 0.8333, 0.125], ["C", 0.5, 0.3333, 0.125], ["C", 0.6667, 0.6667, 0.125], ["C", 0.8333, 0.0, 0.125], ["C", 0.6667, 0.1667, 0.125], ["C", 0.8333, 0.5, 0.125], ["C", 0.0, 0.8333, 0.125], ["C", 0.0, 0.3333, 0.125], ["Si", 0.1667, 0.6667, 0.1666], ["Si", 0.3333, 0.0, 0.1666], ["Si", 0.1667, 0.1667, 0.1666], ["Si", 0.3333, 0.5, 0.1666], ["Si", 0.5, 0.8333, 0.1666], ["Si", 0.5, 0.3333, 0.1666], ["Si", 0.6667, 0.6667, 0.1666], ["Si", 0.8333, 0.0, 0.1666], ["Si", 0.6667, 0.1667, 0.1666], ["Si", 0.8333, 0.5, 0.1666], ["Si", 0.0, 0.8333, 0.1666], ["Si", 0.0, 0.3333, 0.1666], ["C", 1.0, 0.5, 0.1803], ["C", 0.1667, 0.8333, 0.1803], ["C", 0.0, 0.0, 0.1803], ["C", 0.1667, 0.3333, 0.1803], ["C", 0.3333, 0.6667, 0.1803], ["C", 0.3333, 0.1667, 0.1803], ["C", 0.5, 0.5, 0.1803], ["C", 0.6667, 0.8333, 0.1803], ["C", 0.5, 1.0, 0.1803], ["C", 0.6667, 0.3333, 0.1803], ["C", 0.8333, 0.6667, 0.1803], ["C", 0.8333, 0.1667, 0.1803], ["Si", 1.0, 0.5, 0.2221], ["Si", 0.1667, 0.8333, 0.2221], ["Si", 0.0, 0.0, 0.2221], ["Si", 0.1667, 0.3333, 0.2221], ["Si", 0.3333, 0.6667, 0.2221], ["Si", 0.3333, 0.1667, 0.2221], ["Si", 0.5, 0.5, 0.2221], ["Si", 0.6667, 0.8333, 0.2221], ["Si", 0.5, 1.0, 0.2221], ["Si", 0.6667, 0.3333, 0.2221], ["Si", 0.8333, 0.6667, 0.2221], ["Si", 0.8333, 0.1667, 0.2221], ["C", 0.1667, 0.6667, 0.236], ["C", 0.3333, 0.0, 0.236], ["C", 0.1667, 0.1667, 0.236], ["C", 0.3333, 0.5, 0.236], ["C", 0.5, 0.8333, 0.236], ["C", 0.5, 0.3333, 0.236], ["C", 0.6667, 0.6667, 0.236], ["C", 0.8333, 0.0, 0.236], ["C", 0.6667, 0.1667, 0.236], ["C", 0.8333, 0.5, 0.236], ["C", 0.0, 0.8333, 0.236], ["C", 0.0, 0.3333, 0.236], ["H", 0.1667, 0.6667, 0.2596], ["H", 0.3333, 0.0, 0.2596], ["H", 0.1667, 0.1667, 0.2596], ["H", 0.3333, 0.5, 0.2596], ["H", 0.5, 0.8333, 0.2596], ["H", 0.5, 0.3333, 0.2596], ["H", 0.6667, 0.6667, 0.2596], ["H", 0.8333, 0.0, 0.2596], ["H", 0.6667, 0.1667, 0.2596], ["H", 0.8333, 0.5, 0.2596], ["H", 0.0, 0.8333, 0.2596], ["H", 0.0, 0.3333, 0.2596], ["O", 0.0451, 0.1912, 0.7443], ["Ga", 0.6536, 0.4994, 0.8821], ["Ti", 0.668, 0.0008, 0.9408], ["O", 0.3168, 0.6768, 0.6409], ["Ti", 0.7126, 0.2814, 0.7735], ["O", 0.8308, 0.68, 0.9655], ["O", 0.137, 0.3408, 0.9616], ["Ga", 0.4771, 0.0276, 0.714], ["O", 0.6834, 0.8611, 0.6412], ["O", 0.8931, 0.9468, 0.7811], ["O", 0.3397, 0.8596, 0.7372], ["O", 0.5761, 0.6138, 0.8688], ["Ga", 0.3395, 0.186, 0.888], ["O", 0.9911, 0.5047, 0.963], ["Ti", 0.6831, 0.8267, 0.8739], ["N", 0.7769, 0.4735, 0.7927], ["O", 0.332, 0.9113, 0.8026], ["Ga", 0.5088, 0.5428, 0.8301], ["O", 0.1197, 0.4863, 0.9045], ["O", 0.004, 0.5251, 0.6405], ["O", 0.6605, 0.8337, 0.9152], ["O", 0.9996, 0.9966, 0.9645], ["Ga", 0.9444, 0.5655, 0.7686], ["Ti", 0.3197, 0.8221, 0.9438], ["O", 0.8157, 0.5612, 0.8576], ["N", 0.682, 0.6799, 0.813], ["Ti", 0.2368, 0.2884, 0.827], ["Ga", 0.1251, 0.8389, 0.7208], ["O", 0.6536, 0.3495, 0.641], ["O", 0.4998, 0.3757, 0.6851], ["O", 0.4417, 0.3268, 0.8297], ["Ga", 0.1637, 0.0309, 0.9452], ["O", 0.7117, 0.7007, 0.689], ["O", 0.6459, 0.6413, 0.7468], ["O", 0.5548, 0.179, 0.8012], ["N", 0.1697, 0.0473, 0.9057], ["Ti", 0.9925, 0.2027, 0.6705], ["O", 0.1748, 0.2001, 0.6869], ["O", 0.5821, 0.9056, 0.8602], ["N", 0.835, 0.2322, 0.7894], ["O", 0.1744, 0.8502, 0.6402], ["Ga", 0.7872, 0.6492, 0.7207], ["O", 0.6311, 0.0997, 0.9098], ["O", 0.3485, 0.0578, 0.69], ["O", 0.8229, 0.6816, 0.6402], ["O", 0.0316, 0.6826, 0.9122], ["O", 0.8383, 0.0234, 0.6842], ["Ga", 0.9903, 0.3802, 0.8119], ["Ga", 0.4884, 0.9822, 0.8802], ["O", 0.9549, 0.7088, 0.7427], ["Ga", 0.5079, 0.2148, 0.6682], ["N", 0.5288, 0.3192, 0.8977], ["Ga", 0.4665, 0.9429, 0.773], ["Ga", 0.0761, 0.9525, 0.783], ["O", 0.1729, 0.3363, 0.6417], ["O", 0.3622, 0.8483, 0.9067], ["O", 0.1996, 0.2295, 0.8653], ["Ti", 0.0266, 0.5495, 0.8769], ["Ti", 0.0176, 0.351, 0.9311], ["O", 0.8414, 0.1698, 0.6406], ["Ga", 0.0341, 0.0903, 0.8891], ["Ga", 0.8516, 0.8561, 0.6669], ["N", 0.5007, 0.9728, 0.9615], ["Ga", 0.9318, 0.1366, 0.7776], ["O", 0.5026, 0.868, 0.694], ["Ga", 0.1817, 0.0178, 0.6652], ["Ga", 0.6735, 0.5283, 0.6647], ["O", 0.9855, 0.3384, 0.6893], ["Ga", 0.3417, 0.3931, 0.6679], ["Ti", 0.6522, 0.0014, 0.6678], ["O", 0.3353, 0.1669, 0.6403], ["O", 0.8117, 0.153, 0.9629], ["Ti", 0.1884, 0.1738, 0.7301], ["O", 0.073, 0.2573, 0.8071], ["O", 0.016, 0.7781, 0.8048], ["O", 0.9644, 0.1891, 0.9111], ["O", 0.5256, 0.0104, 0.6394], ["O", 0.0084, 0.0067, 0.6408], ["O", 0.4988, 0.5082, 0.6399], ["Ga", 0.1601, 0.6802, 0.658], ["O", 0.6719, 0.3417, 0.9614], ["O", 0.8012, 0.5185, 0.6943], ["Ti", 0.4005, 0.1326, 0.8214], ["O", 0.5998, 0.8879, 0.7744], ["O", 0.9725, 0.4091, 0.8503], ["O", 0.1517, 0.6969, 0.8542], ["O", 0.8437, 0.4046, 0.9135], ["O", 0.1769, 0.8545, 0.9636], ["O", 0.0919, 0.5701, 0.7927], ["Ti", 0.3396, 0.7064, 0.7124], ["Ti", 0.4509, 0.5262, 0.7313], ["N", 0.168, 0.0019, 0.7455], ["O", 0.8726, 0.9466, 0.8696], ["O", 0.3717, 0.6286, 0.7456], ["O", 0.3299, 0.164, 0.964], ["O", 0.322, 0.4852, 0.8237], ["O", 0.5286, 0.5455, 0.9628], ["O", 0.8763, 0.4136, 0.7417], ["O", 0.3254, 0.6754, 0.9633], ["O", 0.2155, 0.1036, 0.8079], ["O", 0.4012, 0.07, 0.8603], ["Ga", 0.1724, 0.743, 0.8155], ["O", 0.3671, 0.5408, 0.6951], ["Ti", 0.6777, 0.6927, 0.9434], ["Ti", 0.8959, 0.5754, 0.9354], ["Ga", 0.9465, 0.477, 0.7042], ["O", 0.7434, 0.6125, 0.9159], ["O", 0.0296, 0.882, 0.6885], ["O", 0.3563, 0.3435, 0.7431], ["Ti", 0.8225, 0.6231, 0.8189], ["Ga", 0.6418, 0.2767, 0.9222], ["N", 0.1423, 0.668, 0.7001], ["Ga", 0.6931, 0.7909, 0.7803], ["O", 0.68, 0.8476, 0.967], ["O", 0.5655, 0.1158, 0.7487], ["O", 0.6294, 0.1501, 0.6866]]}, "structure_after_r2scan": {"lattice_angstrom": [[9.228, 5.328, 0.0], [-9.228, 5.328, 0.0], [0.0, 0.0, 45.345]], "sites_fractional": [["Si", 0.9995, 0.5026, 0.605], ["Si", 0.1685, 0.8356, 0.6037], ["Si", 0.0005, 0.9999, 0.604], ["Si", 0.1684, 0.3341, 0.605], ["Si", 0.3314, 0.6683, 0.6054], ["Si", 0.3349, 0.1668, 0.6036], ["Si", 0.4997, 0.5013, 0.6039], ["Si", 0.6671, 0.835, 0.6046], ["Si", 0.5042, 0.0007, 0.6042], ["Si", 0.6652, 0.3341, 0.6045], ["Si", 0.8323, 0.6682, 0.6042], ["Si", 0.8356, 0.1675, 0.6046], ["C", 0.1661, 0.6683, 0.5903], ["C", 0.3362, 0.0011, 0.5906], ["C", 0.1674, 0.1668, 0.5908], ["C", 0.3329, 0.5014, 0.5912], ["C", 0.5, 0.8327, 0.5908], ["C", 0.4994, 0.3338, 0.5902], ["C", 0.6662, 0.6681, 0.5905], ["C", 0.8346, 0.0007, 0.5904], ["C", 0.6694, 0.1693, 0.5909], ["C", 0.832, 0.5005, 0.5911], ["C", 0.0005, 0.8339, 0.5906], ["C", 0.0017, 0.3352, 0.5916], ["Si", 0.1665, 0.6669, 0.5489], ["Si", 0.334, 0.0, 0.5488], ["Si", 0.1667, 0.1667, 0.5489], ["Si", 0.333, 0.5003, 0.5492], ["Si", 0.4998, 0.8328, 0.5491], ["Si", 0.4998, 0.3332, 0.5487], ["Si", 0.6663, 0.667, 0.5489], ["Si", 0.8335, 1.0, 0.5489], ["Si", 0.6674, 0.1673, 0.5491], ["Si", 0.8329, 0.4999, 0.5492], ["Si", 0.9998, 0.8331, 0.5488], ["Si", 0.0004, 0.3337, 0.5493], ["C", 0.1667, 0.5, 0.5351], ["C", 0.3333, 0.8333, 0.5351], ["C", 0.1667, 1.0, 0.5351], ["C", 0.3333, 0.3333, 0.5351], ["C", 0.5, 0.6667, 0.5351], ["C", 0.5, 0.1667, 0.5351], ["C", 0.6667, 0.5, 0.5351], ["C", 0.8333, 0.8333, 0.5351], ["C", 0.6667, 1.0, 0.5351], ["C", 0.8333, 0.3333, 0.5351], ["C", 0.0, 0.6667, 0.5351], ["C", 0.0, 0.1667, 0.5351], ["Si", 0.1667, 0.5, 0.4933], ["Si", 0.3333, 0.8333, 0.4933], ["Si", 0.1667, 1.0, 0.4933], ["Si", 0.3333, 0.3333, 0.4933], ["Si", 0.5, 0.6667, 0.4933], ["Si", 0.5, 0.1667, 0.4933], ["Si", 0.6667, 0.5, 0.4933], ["Si", 0.8333, 0.8333, 0.4933], ["Si", 0.6667, 1.0, 0.4933], ["Si", 0.8333, 0.3333, 0.4933], ["Si", 0.0, 0.6667, 0.4933], ["Si", 0.0, 0.1667, 0.4933], ["C", 0.1667, 0.6667, 0.4794], ["C", 0.3333, 0.0, 0.4794], ["C", 0.1667, 0.1667, 0.4794], ["C", 0.3333, 0.5, 0.4794], ["C", 0.5, 0.8333, 0.4794], ["C", 0.5, 0.3333, 0.4794], ["C", 0.6667, 0.6667, 0.4794], ["C", 0.8333, 0.0, 0.4794], ["C", 0.6667, 0.1667, 0.4794], ["C", 0.8333, 0.5, 0.4794], ["C", 0.0, 0.8333, 0.4794], ["C", 0.0, 0.3333, 0.4794], ["Si", 0.1667, 0.6667, 0.4378], ["Si", 0.3333, 0.0, 0.4378], ["Si", 0.1667, 0.1667, 0.4378], ["Si", 0.3333, 0.5, 0.4378], ["Si", 0.5, 0.8333, 0.4378], ["Si", 0.5, 0.3333, 0.4378], ["Si", 0.6667, 0.6667, 0.4378], ["Si", 0.8333, 0.0, 0.4378], ["Si", 0.6667, 0.1667, 0.4378], ["Si", 0.8333, 0.5, 0.4378], ["Si", 0.0, 0.8333, 0.4378], ["Si", 0.0, 0.3333, 0.4378], ["C", 1.0, 0.5, 0.424], ["C", 0.1667, 0.8333, 0.424], ["C", 0.0, 0.0, 0.424], ["C", 0.1667, 0.3333, 0.424], ["C", 0.3333, 0.6667, 0.424], ["C", 0.3333, 0.1667, 0.424], ["C", 0.5, 0.5, 0.424], ["C", 0.6667, 0.8333, 0.424], ["C", 0.5, 1.0, 0.424], ["C", 0.6667, 0.3333, 0.424], ["C", 0.8333, 0.6667, 0.424], ["C", 0.8333, 0.1667, 0.424], ["Si", 1.0, 0.5, 0.3822], ["Si", 0.1667, 0.8333, 0.3822], ["Si", 0.0, 0.0, 0.3822], ["Si", 0.1667, 0.3333, 0.3822], ["Si", 0.3333, 0.6667, 0.3822], ["Si", 0.3333, 0.1667, 0.3822], ["Si", 0.5, 0.5, 0.3822], ["Si", 0.6667, 0.8333, 0.3822], ["Si", 0.5, 1.0, 0.3822], ["Si", 0.6667, 0.3333, 0.3822], ["Si", 0.8333, 0.6667, 0.3822], ["Si", 0.8333, 0.1667, 0.3822], ["C", 0.1667, 0.6667, 0.3683], ["C", 0.3333, 0.0, 0.3683], ["C", 0.1667, 0.1667, 0.3683], ["C", 0.3333, 0.5, 0.3683], ["C", 0.5, 0.8333, 0.3683], ["C", 0.5, 0.3333, 0.3683], ["C", 0.6667, 0.6667, 0.3683], ["C", 0.8333, 0.0, 0.3683], ["C", 0.6667, 0.1667, 0.3683], ["C", 0.8333, 0.5, 0.3683], ["C", 0.0, 0.8333, 0.3683], ["C", 0.0, 0.3333, 0.3683], ["H", 0.1667, 0.6667, 0.3447], ["H", 0.3333, 0.0, 0.3447], ["H", 0.1667, 0.1667, 0.3447], ["H", 0.3333, 0.5, 0.3447], ["H", 0.5, 0.8333, 0.3447], ["H", 0.5, 0.3333, 0.3447], ["H", 0.6667, 0.6667, 0.3447], ["H", 0.8333, 0.0, 0.3447], ["H", 0.6667, 0.1667, 0.3447], ["H", 0.8333, 0.5, 0.3447], ["H", 0.0, 0.8333, 0.3447], ["H", 0.0, 0.3333, 0.3447], ["Si", 0.9975, 0.4988, 0.9997], ["Si", 0.1674, 0.8343, 0.001], ["Si", 0.9996, 0.9989, 0.0001], ["Si", 0.1595, 0.33, 0.9973], ["Si", 0.3314, 0.6636, 0.0002], ["Si", 0.3331, 0.1667, 0.9995], ["Si", 0.5011, 0.502, 0.9994], ["Si", 0.6678, 0.8324, 0.0031], ["Si", 0.4995, 0.9947, 0.9998], ["Si", 0.6652, 0.3307, 0.9975], ["Si", 0.8339, 0.6667, 0.0017], ["Si", 0.8295, 0.163, 0.9998], ["C", 0.1652, 0.6655, 0.0137], ["C", 0.3349, 0.9998, 0.0139], ["C", 0.1659, 0.1676, 0.0132], ["C", 0.3305, 0.496, 0.0122], ["C", 0.4985, 0.8293, 0.0147], ["C", 0.5008, 0.3343, 0.0123], ["C", 0.6669, 0.6655, 0.0149], ["C", 0.8342, 0.0007, 0.0144], ["C", 0.6643, 0.1647, 0.0129], ["C", 0.8308, 0.4975, 0.0134], ["C", 0.0006, 0.8327, 0.0143], ["C", 0.996, 0.3312, 0.013], ["Si", 0.1662, 0.6664, 0.0554], ["Si", 0.3339, 0.0001, 0.0554], ["Si", 0.1665, 0.1674, 0.0549], ["Si", 0.3325, 0.4986, 0.0548], ["Si", 0.4993, 0.8326, 0.0559], ["Si", 0.5003, 0.3336, 0.0547], ["Si", 0.6665, 0.666, 0.0561], ["Si", 0.8341, 0.0009, 0.0558], ["Si", 0.666, 0.1665, 0.055], ["Si", 0.8325, 0.499, 0.0552], ["Si", 0.0004, 0.8333, 0.0558], ["Si", 0.999, 0.3325, 0.055], ["C", 0.1667, 0.5, 0.0693], ["C", 0.3333, 0.8333, 0.0693], ["C", 0.1667, 1.0, 0.0693], ["C", 0.3333, 0.3333, 0.0693], ["C", 0.5, 0.6667, 0.0693], ["C", 0.5, 0.1667, 0.0693], ["C", 0.6667, 0.5, 0.0693], ["C", 0.8333, 0.8333, 0.0693], ["C", 0.6667, 1.0, 0.0693], ["C", 0.8333, 0.3333, 0.0693], ["C", 0.0, 0.6667, 0.0693], ["C", 0.0, 0.1667, 0.0693], ["Si", 0.1667, 0.5, 0.1111], ["Si", 0.3333, 0.8333, 0.1111], ["Si", 0.1667, 1.0, 0.1111], ["Si", 0.3333, 0.3333, 0.1111], ["Si", 0.5, 0.6667, 0.1111], ["Si", 0.5, 0.1667, 0.1111], ["Si", 0.6667, 0.5, 0.1111], ["Si", 0.8333, 0.8333, 0.1111], ["Si", 0.6667, 1.0, 0.1111], ["Si", 0.8333, 0.3333, 0.1111], ["Si", 0.0, 0.6667, 0.1111], ["Si", 0.0, 0.1667, 0.1111], ["C", 0.1667, 0.6667, 0.125], ["C", 0.3333, 0.0, 0.125], ["C", 0.1667, 0.1667, 0.125], ["C", 0.3333, 0.5, 0.125], ["C", 0.5, 0.8333, 0.125], ["C", 0.5, 0.3333, 0.125], ["C", 0.6667, 0.6667, 0.125], ["C", 0.8333, 0.0, 0.125], ["C", 0.6667, 0.1667, 0.125], ["C", 0.8333, 0.5, 0.125], ["C", 0.0, 0.8333, 0.125], ["C", 0.0, 0.3333, 0.125], ["Si", 0.1667, 0.6667, 0.1666], ["Si", 0.3333, 0.0, 0.1666], ["Si", 0.1667, 0.1667, 0.1666], ["Si", 0.3333, 0.5, 0.1666], ["Si", 0.5, 0.8333, 0.1666], ["Si", 0.5, 0.3333, 0.1666], ["Si", 0.6667, 0.6667, 0.1666], ["Si", 0.8333, 0.0, 0.1666], ["Si", 0.6667, 0.1667, 0.1666], ["Si", 0.8333, 0.5, 0.1666], ["Si", 0.0, 0.8333, 0.1666], ["Si", 0.0, 0.3333, 0.1666], ["C", 1.0, 0.5, 0.1803], ["C", 0.1667, 0.8333, 0.1803], ["C", 0.0, 0.0, 0.1803], ["C", 0.1667, 0.3333, 0.1803], ["C", 0.3333, 0.6667, 0.1803], ["C", 0.3333, 0.1667, 0.1803], ["C", 0.5, 0.5, 0.1803], ["C", 0.6667, 0.8333, 0.1803], ["C", 0.5, 1.0, 0.1803], ["C", 0.6667, 0.3333, 0.1803], ["C", 0.8333, 0.6667, 0.1803], ["C", 0.8333, 0.1667, 0.1803], ["Si", 1.0, 0.5, 0.2221], ["Si", 0.1667, 0.8333, 0.2221], ["Si", 0.0, 0.0, 0.2221], ["Si", 0.1667, 0.3333, 0.2221], ["Si", 0.3333, 0.6667, 0.2221], ["Si", 0.3333, 0.1667, 0.2221], ["Si", 0.5, 0.5, 0.2221], ["Si", 0.6667, 0.8333, 0.2221], ["Si", 0.5, 1.0, 0.2221], ["Si", 0.6667, 0.3333, 0.2221], ["Si", 0.8333, 0.6667, 0.2221], ["Si", 0.8333, 0.1667, 0.2221], ["C", 0.1667, 0.6667, 0.236], ["C", 0.3333, 0.0, 0.236], ["C", 0.1667, 0.1667, 0.236], ["C", 0.3333, 0.5, 0.236], ["C", 0.5, 0.8333, 0.236], ["C", 0.5, 0.3333, 0.236], ["C", 0.6667, 0.6667, 0.236], ["C", 0.8333, 0.0, 0.236], ["C", 0.6667, 0.1667, 0.236], ["C", 0.8333, 0.5, 0.236], ["C", 0.0, 0.8333, 0.236], ["C", 0.0, 0.3333, 0.236], ["H", 0.1667, 0.6667, 0.2596], ["H", 0.3333, 0.0, 0.2596], ["H", 0.1667, 0.1667, 0.2596], ["H", 0.3333, 0.5, 0.2596], ["H", 0.5, 0.8333, 0.2596], ["H", 0.5, 0.3333, 0.2596], ["H", 0.6667, 0.6667, 0.2596], ["H", 0.8333, 0.0, 0.2596], ["H", 0.6667, 0.1667, 0.2596], ["H", 0.8333, 0.5, 0.2596], ["H", 0.0, 0.8333, 0.2596], ["H", 0.0, 0.3333, 0.2596], ["O", 0.0375, 0.1446, 0.7434], ["Ga", 0.6495, 0.4664, 0.8821], ["Ti", 0.6693, 0.9845, 0.9415], ["O", 0.3175, 0.6704, 0.6411], ["Ti", 0.7162, 0.249, 0.7735], ["O", 0.8306, 0.6694, 0.9649], ["O", 0.1339, 0.3283, 0.9617], ["Ga", 0.4744, 0.0057, 0.7143], ["O", 0.677, 0.8498, 0.6409], ["O", 0.8953, 0.9063, 0.7812], ["O", 0.3553, 0.8315, 0.7375], ["O", 0.5744, 0.5809, 0.8677], ["Ga", 0.3378, 0.1515, 0.8874], ["O", 0.9933, 0.5012, 0.9635], ["Ti", 0.6805, 0.7931, 0.8742], ["N", 0.784, 0.4389, 0.7933], ["O", 0.3393, 0.8755, 0.8023], ["Ga", 0.5096, 0.5035, 0.829], ["O", 0.1137, 0.4588, 0.9039], ["O", 0.0033, 0.5165, 0.6407], ["O", 0.6574, 0.8069, 0.915], ["O", 0.0001, 0.9904, 0.9645], ["Ga", 0.9479, 0.5353, 0.7683], ["Ti", 0.3226, 0.8154, 0.9442], ["O", 0.8152, 0.5241, 0.8583], ["N", 0.6848, 0.6378, 0.8121], ["Ti", 0.2365, 0.2481, 0.8255], ["Ga", 0.1113, 0.8064, 0.7192], ["O", 0.6536, 0.3384, 0.6411], ["O", 0.5002, 0.3587, 0.6855], ["O", 0.4447, 0.2896, 0.8291], ["Ga", 0.1641, 0.0203, 0.9459], ["O", 0.7124, 0.6811, 0.6898], ["O", 0.6371, 0.5993, 0.7467], ["O", 0.5653, 0.1438, 0.8024], ["N", 0.1691, 0.0169, 0.9063], ["Ti", 0.9919, 0.1836, 0.6694], ["O", 0.1732, 0.1768, 0.6859], ["O", 0.5819, 0.873, 0.8598], ["N", 0.8404, 0.1995, 0.7878], ["O", 0.1735, 0.842, 0.6406], ["Ga", 0.7803, 0.616, 0.7208], ["O", 0.6361, 0.0749, 0.9089], ["O", 0.3496, 0.0419, 0.6901], ["O", 0.8222, 0.6729, 0.6404], ["O", 0.0186, 0.6503, 0.9104], ["O", 0.8355, 0.0047, 0.684], ["Ga", 0.993, 0.344, 0.8112], ["Ga", 0.4945, 0.9558, 0.8798], ["O", 0.9477, 0.6785, 0.743], ["Ga", 0.5109, 0.1948, 0.6677], ["N", 0.5255, 0.2866, 0.8981], ["Ga", 0.4756, 0.9088, 0.7728], ["Ga", 0.0795, 0.9155, 0.7822], ["O", 0.1715, 0.3235, 0.6417], ["O", 0.3672, 0.8291, 0.9071], ["O", 0.1985, 0.1918, 0.8639], ["Ti", 0.0187, 0.5154, 0.8757], ["Ti", 0.0115, 0.3229, 0.9302], ["O", 0.841, 0.1594, 0.6409], ["Ga", 0.0339, 0.0583, 0.8887], ["Ga", 0.8506, 0.8385, 0.6675], ["N", 0.5034, 0.9692, 0.9613], ["Ga", 0.9267, 0.0931, 0.7773], ["O", 0.5049, 0.847, 0.6925], ["Ga", 0.1821, 0.006, 0.665], ["Ga", 0.6729, 0.5117, 0.6642], ["O", 0.991, 0.3193, 0.6895], ["Ga", 0.3418, 0.3703, 0.6664], ["Ti", 0.6523, 0.9852, 0.6676], ["O", 0.3358, 0.1618, 0.6406], ["O", 0.8117, 0.1436, 0.9626], ["Ti", 0.1831, 0.1359, 0.7285], ["O", 0.0702, 0.2146, 0.8066], ["O", 0.021, 0.7405, 0.8037], ["O", 0.9678, 0.161, 0.9109], ["O", 0.5232, 0.0105, 0.6401], ["O", 0.0061, 0.9974, 0.641], ["O", 0.5002, 0.4971, 0.6401], ["Ga", 0.1601, 0.6705, 0.6579], ["O", 0.6745, 0.3336, 0.9614], ["O", 0.8006, 0.4954, 0.6934], ["Ti", 0.4056, 0.0969, 0.8209], ["O", 0.612, 0.858, 0.7756], ["O", 0.9695, 0.3728, 0.8494], ["O", 0.147, 0.662, 0.8533], ["O", 0.8416, 0.372, 0.9149], ["O", 0.179, 0.8472, 0.9638], ["O", 0.0955, 0.534, 0.7918], ["Ti", 0.3444, 0.6835, 0.7115], ["Ti", 0.4445, 0.4899, 0.7294], ["N", 0.1725, 0.9677, 0.745], ["O", 0.8705, 0.9105, 0.8705], ["O", 0.3749, 0.6001, 0.7442], ["O", 0.3294, 0.1584, 0.9639], ["O", 0.3228, 0.4451, 0.8217], ["O", 0.5245, 0.5327, 0.9631], ["O", 0.8765, 0.3873, 0.7407], ["O", 0.326, 0.6697, 0.964], ["O", 0.2197, 0.0665, 0.8069], ["O", 0.4012, 0.0378, 0.86], ["Ga", 0.1784, 0.7067, 0.8146], ["O", 0.3617, 0.5154, 0.6939], ["Ti", 0.6747, 0.6728, 0.9429], ["Ti", 0.8889, 0.5495, 0.9352], ["Ga", 0.9468, 0.4554, 0.7034], ["O", 0.732, 0.5814, 0.9161], ["O", 0.0276, 0.8683, 0.6886], ["O", 0.3439, 0.3094, 0.7422], ["Ti", 0.8284, 0.5886, 0.8193], ["Ga", 0.6398, 0.2491, 0.9233], ["N", 0.1422, 0.651, 0.7], ["Ga", 0.6947, 0.7497, 0.7798], ["O", 0.6781, 0.835, 0.9668], ["O", 0.5697, 0.0854, 0.7492], ["O", 0.6302, 0.1323, 0.688]]}, "definitions": "The barrier for holes is the channel's valence edge less the insulator's, and that for electrons is the insulator's conduction edge less the channel's. By our own rule, the glass's valence edge passes over one filled level for every 20 anions, which in oxides usually puts it 0.2 to 0.7 eV under the highest, and with nitrogen can put it further. Its conduction edge passes over up to as many empty levels that are spread over fewer than ten atoms.", "run_times": ["r²SCAN and HSE06 on the channel's crystal (8 atoms): 8 s on 16 vCPUs (Intel Xeon).", "melt, quench and vibrations of the glass with PET-MAD, 6 runs (118 atoms): 2,036 to 2,342 s each on 4 vCPUs (AMD EPYC).", "r²SCAN relaxation of the glass in the DFT code, 6 runs (118 atoms): 258 to 936 s each on 16 vCPUs (Intel Xeon).", "levels of the glass in the DFT code, once with HSE06 and twice with dielectric-dependent PBE0, 6 runs (118 atoms): 484 to 1,253 s each on 16 vCPUs (AMD EPYC, Intel Xeon).", "melt and quench of the insulator on the channel with PET-MAD, 10 runs (284 atoms): 978 to 1,568 s each on 16 vCPUs (AMD EPYC).", "r²SCAN relaxation of the stack in the DFT code, 10 runs (380 atoms): 224 to 611 s each on 16 vCPUs (Intel Xeon)."]}